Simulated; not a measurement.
{"material": "amorphous SiO₂/largely crystalline HfO₂ with an oxide layer of 75% Ba and 25% Sc", "family": "dipole layers between amorphous silica and largely crystalline hafnia", "design": {"dopant": "Ba", "codopant": "Sc", "share": 25}, "added_cations_1e14_per_cm2": {"Ba": 5.44, "Sc": 1.81}, "method": "Learned potentials made this structure. NEP89 quenched the two films, and PET-MAD relaxed them, and then, with every mass set to 25 u, melted the middle of the stack at 5000 K, held it at 3200 K for 4.5 ps, cooled it to 1400 K in 9 ps and then to 100 K, and relaxed it. r²SCAN at 500 eV (PAW, Γ point, dipole correction) then relaxed it for up to 12 steps, towards 0.12 eV/Å. Atoms tagged 0 stayed where the potentials put them, and those tagged 2 moved as one body. The undoped stacks' and crystalline oxides' values were calculated beforehand in the DFT code, with the same PAW files. A threshold shift is the vacuum step of a blank, which is the same stack with a layer of HfO₂, less this stack's.", "check_against_measurements": "This method missed its check: for six elements, differences between mean shifts were 0.32 V off, where 0.25 was allowed and predicting no change gives 0.44. That supports a large change's direction, and not its size. The other quantities are unchecked. No measured shift was compared for Ba. Measured with Sc alone, in other stacks: −0.05 V for a whole film of its oxide, with fixed charge taken out (Adachi et al., ECS Transactions 11(4), 157, 2007).", "limits": "There is no silicon channel, gate metal or fixed charge, and the layer was put at the interface by hand. The potentials have no explicit long-range electrostatics. PET-MAD's energies favour large dipoles more than r²SCAN's do, so it probably exaggerates differences between layers. The slab's free faces can set its gap. The melt's height is fixed by an assumed volume for each oxide, which the added thickness mostly repeats.", "note": "This is one small glass. Its step scatters from glass to glass by 0.6 to 1.2 V, depending on the layer, so only the mean of many is a prediction. A state's shares are as the DFT code divides it among the atoms, and another division would give other shares.", "zero_of_the_shifts": "The blank only adds HfO₂ to HfO₂, which should shift nothing, yet its vacuum step lies 0.26 ± 0.05 V from that of the stack with no layer, for an unknown cause. So the zero of these shifts is unsure by about that much, and those from the blank were mostly more negative than the measured ones.", "threshold_shift_of_all_cells_V": {"mean": -1.13, "standard_error": 0.088, "cells": 126, "mean_from_the_stack_with_no_layer": -0.873}, "r2SCAN": {"vacuum_step_hafnia_less_silica_eV": -0.811, "slab_gap_eV": 4.439, "highest_filled_state_shares": {"O": 0.95, "Si": 0.0, "Hf": 0.03, "Ba": 0.01, "Sc": 0.0}, "lowest_empty_state_shares": {"O": 0.39, "Si": 0.0, "Hf": 0.61, "Ba": 0.0, "Sc": 0.0}, "threshold_shift_V": 0.064, "largest_force_left_eV_per_angstrom": 0.081, "dopants": {"Ba": {"effective_coordination_number": 5.41, "oxygen_bond_angstrom": 2.712, "share_of_its_oxygens_on_Si": 0.58, "share_of_its_oxygens_on_Hf": 0.5}, "Sc": {"effective_coordination_number": 3.82, "oxygen_bond_angstrom": 1.998, "share_of_its_oxygens_on_Si": 0.33, "share_of_its_oxygens_on_Hf": 0.56}}, "Si_O_Si_bridges": 44, "oxygens_on_one_Si": 9, "O_O_bonds": 0}, "structure_from_the_learned_potentials": {"cell_angstrom": [10.5, 10.5, 29.0], "elements": "O Si Si O Si Si O O O O O O O O Si Si O Si O O Si O Si O O O O O O O O O Si Si Si Si O Si O O O O O O O O O Si Si Si O O Si O Si Si Si O O Si O Si O O O O O O O O Si O O O O Hf O Hf Hf O O Hf O O Hf O O O O O O O O O Hf O O O O Hf Hf O Hf Hf Hf O O Hf O Hf O O Hf Hf Hf O Hf O Hf Hf O Hf O O O O O O O O O O O O Hf O O Hf O O Hf Hf O O Ba O Ba O O O Ba Ba O Sc O O Ba Sc O Ba O", "tags": "00111101010010011110101010000111100000111001111110000100010111100000100121211221211121122222111212121221122221222221121211111112212111122221121211111111111111111", "positions_angstrom": [[3.792, 8.636, 7.54], [7.759, 6.128, 5.807], [9.815, 1.147, 9.344], [4.757, 3.348, 11.709], [10.369, 8.83, 8.78], [1.636, 10.06, 10.862], [2.529, 9.743, 5.611], [4.094, 5.077, 9.745], [0.84, 8.974, 7.414], [9.61, 7.364, 8.899], [9.82, 1.981, 7.942], [0.315, 0.647, 5.922], [0.734, 8.828, 10.154], [5.934, 2.507, 5.516], [5.158, 8.145, 8.281], [6.403, 0.263, 11.722], [7.439, 3.916, 11.722], [3.14, 1.298, 8.953], [1.77, 10.034, 15.087], [5.305, 6.587, 7.899], [0.603, 10.366, 13.932], [7.894, 6.068, 7.418], [4.593, 7.594, 14.021], [7.062, 10.428, 5.471], [8.897, 2.2, 10.254], [6.581, 5.103, 5.359], [7.075, 1.338, 7.669], [5.059, 8.904, 5.233], [7.426, 7.683, 5.398], [5.067, 8.416, 9.883], [6.443, 0.677, 10.143], [6.57, 3.133, 9.414], [7.943, 3.516, 10.188], [0.003, 4.905, 5.946], [1.467, 10.311, 6.696], [2.9, 5.617, 5.74], [6.392, 8.9, 7.538], [5.436, 4.038, 5.824], [3.021, 7.212, 14.159], [4.954, 7.757, 12.407], [7.42, 9.664, 12.202], [0.161, 3.307, 5.792], [8.515, 2.015, 5.62], [5.722, 6.541, 14.484], [1.32, 10.397, 12.448], [0.639, 0.868, 10.209], [2.998, 2.738, 9.694], [6.152, 3.213, 12.541], [6.106, 1.632, 8.895], [7.073, 1.446, 6.05], [10.377, 5.223, 7.545], [4.625, 1.343, 8.248], [3.629, 8.592, 5.904], [8.689, 4.894, 9.645], [6.535, 8.962, 5.9], [9.963, 1.967, 6.322], [4.356, 5.309, 8.164], [2.388, 4.369, 11.762], [9.2, 5.596, 5.225], [3.501, 3.894, 10.74], [2.989, 0.154, 10.079], [4.341, 8.843, 11.312], [9.347, 10.113, 8.874], [1.372, 5.433, 5.272], [4.016, 4.548, 5.153], [2.956, 5.472, 7.365], [5.168, 4.098, 7.439], [2.117, 0.875, 7.769], [0.158, 1.379, 14.274], [3.246, 7.139, 5.332], [9.157, 5.873, 8.398], [2.756, 8.686, 11.381], [4.312, 7.402, 23.847], [1.151, 7.112, 16.023], [0.815, 10.216, 23.802], [5.923, 10.366, 19.696], [4.016, 0.906, 19.393], [0.814, 3.596, 22.312], [4.315, 8.848, 22.325], [5.91, 4.016, 17.811], [6.066, 5.011, 21.831], [2.55, 4.732, 19.695], [7.758, 9.374, 20.116], [2.958, 9.047, 17.881], [4.313, 3.596, 22.314], [9.363, 4.147, 17.842], [0.954, 4.024, 15.577], [6.066, 10.261, 21.841], [0.813, 4.962, 23.787], [7.812, 10.216, 23.802], [7.816, 4.963, 23.787], [2.564, 5.01, 21.831], [9.096, 6.842, 19.237], [8.992, 1.608, 19.165], [2.468, 10.045, 19.639], [7.811, 2.158, 23.843], [4.395, 3.672, 20.137], [7.811, 7.403, 23.846], [6.028, 9.178, 18.05], [6.063, 6.258, 23.417], [2.696, 8.449, 15.89], [4.312, 2.156, 23.845], [0.814, 8.85, 22.328], [9.815, 5.071, 19.484], [5.921, 5.039, 19.686], [2.565, 2.481, 22.03], [9.564, 7.735, 22.036], [7.814, 8.849, 22.326], [9.563, 10.262, 21.846], [4.544, 7.692, 18.451], [6.063, 7.735, 22.034], [2.563, 10.262, 21.843], [9.563, 6.257, 23.417], [9.562, 1.014, 23.426], [2.563, 6.258, 23.417], [9.334, 9.557, 17.939], [7.989, 8.068, 18.194], [0.814, 2.158, 23.842], [7.849, 2.823, 18.128], [6.063, 1.011, 23.424], [6.318, 1.474, 18.576], [9.761, 10.363, 19.67], [1.076, 0.778, 19.1], [4.374, 1.688, 16.315], [4.053, 6.18, 19.68], [4.377, 8.961, 20.176], [7.752, 4.125, 20.019], [9.563, 2.483, 22.032], [4.318, 10.214, 23.799], [1.237, 5.697, 18.526], [4.315, 4.962, 23.788], [0.819, 9.009, 20.26], [8.159, 7.627, 16.294], [0.826, 3.831, 20.26], [2.059, 5.266, 16.567], [9.564, 5.01, 21.83], [6.062, 2.482, 22.031], [7.812, 3.597, 22.313], [2.564, 7.736, 22.035], [2.841, 3.718, 17.944], [4.456, 2.409, 18.078], [2.564, 1.013, 23.425], [6.358, 6.7, 18.664], [0.814, 7.402, 23.846], [1.361, 6.642, 12.285], [4.588, 8.91, 15.004], [2.806, 2.526, 14.078], [3.778, 6.745, 16.869], [9.54, 6.247, 13.76], [6.507, 1.622, 12.667], [0.36, 1.799, 16.94], [9.176, 3.609, 14.339], [8.119, 2.202, 16.298], [9.798, 7.527, 15.216], [6.146, 3.796, 14.036], [4.853, 10.261, 11.919], [6.48, 0.203, 15.673], [5.405, 4.935, 15.603], [10.055, 9.136, 14.05], [7.633, 7.216, 12.363], [3.602, 4.532, 15.398]]}, "structure_after_r2SCAN": {"cell_angstrom": [10.5, 10.5, 29.0], "elements": "O Si Si O Si Si O O O O O O O O Si Si O Si O O Si O Si O O O O O O O O O Si Si Si Si O Si O O O O O O O O O Si Si Si O O Si O Si Si Si O O Si O Si O O O O O O O O Si O O O O Hf O Hf Hf O O Hf O O Hf O O O O O O O O O Hf O O O O Hf Hf O Hf Hf Hf O O Hf O Hf O O Hf Hf Hf O Hf O Hf Hf O Hf O O O O O O O O O O O O Hf O O Hf O O Hf Hf O O Ba O Ba O O O Ba Ba O Sc O O Ba Sc O Ba O", "tags": "00111101010010011110101010000111100000111001111110000100010111100000100121211221211121122222111212121221122221222221121211111112212111122221121211111111111111111", "positions_angstrom": [[3.792, 8.636, 7.54], [7.759, 6.128, 5.807], [9.829, 1.129, 9.334], [4.797, 3.299, 11.642], [10.358, 8.827, 8.76], [1.684, 10.007, 10.791], [2.529, 9.743, 5.611], [4.108, 5.081, 9.745], [0.84, 8.974, 7.414], [9.595, 7.365, 8.892], [9.82, 1.981, 7.942], [0.315, 0.647, 5.922], [0.746, 8.801, 10.105], [5.934, 2.507, 5.516], [5.158, 8.145, 8.281], [6.414, 0.197, 11.67], [7.457, 3.898, 11.67], [3.147, 1.298, 8.934], [1.705, 9.825, 14.922], [5.305, 6.587, 7.899], [0.569, 10.182, 13.751], [7.894, 6.068, 7.418], [4.64, 7.373, 13.778], [7.062, 10.428, 5.471], [8.917, 2.177, 10.248], [6.581, 5.103, 5.359], [7.075, 1.338, 7.669], [5.059, 8.904, 5.233], [7.426, 7.683, 5.398], [5.118, 8.462, 9.841], [6.462, 0.595, 10.09], [6.576, 3.095, 9.404], [7.955, 3.486, 10.156], [0.003, 4.905, 5.946], [1.467, 10.311, 6.696], [2.9, 5.617, 5.74], [6.392, 8.9, 7.538], [5.436, 4.038, 5.824], [3.08, 6.942, 13.866], [5.005, 7.648, 12.199], [7.399, 9.603, 12.212], [0.161, 3.307, 5.792], [8.515, 2.015, 5.62], [5.811, 6.369, 14.194], [1.425, 10.382, 12.356], [0.667, 0.831, 10.156], [3.008, 2.748, 9.63], [6.189, 3.164, 12.486], [6.104, 1.598, 8.892], [7.073, 1.446, 6.05], [10.377, 5.223, 7.545], [4.625, 1.343, 8.248], [3.629, 8.592, 5.904], [8.697, 4.872, 9.618], [6.535, 8.962, 5.9], [9.963, 1.967, 6.322], [4.356, 5.309, 8.164], [2.385, 4.251, 11.711], [9.2, 5.596, 5.225], [3.532, 3.863, 10.705], [3.028, 0.151, 10.052], [4.358, 8.812, 11.252], [9.332, 10.102, 8.861], [1.372, 5.433, 5.272], [4.016, 4.548, 5.153], [2.956, 5.472, 7.365], [5.168, 4.098, 7.439], [2.117, 0.875, 7.769], [0.052, 1.154, 14.1], [3.246, 7.139, 5.332], [9.157, 5.873, 8.398], [2.779, 8.636, 11.276], [4.393, 7.064, 23.381], [1.216, 6.856, 15.666], [0.895, 9.878, 23.336], [5.995, 10.046, 19.245], [4.087, 0.563, 18.936], [0.895, 3.259, 21.846], [4.395, 8.51, 21.859], [5.959, 3.696, 17.383], [6.147, 4.674, 21.365], [2.62, 4.408, 19.24], [7.84, 9.036, 19.655], [3.025, 8.667, 17.513], [4.394, 3.258, 21.849], [9.407, 3.852, 17.383], [1.027, 3.81, 15.139], [6.147, 9.924, 21.375], [0.894, 4.624, 23.321], [7.892, 9.878, 23.336], [7.897, 4.625, 23.322], [2.645, 4.672, 21.366], [9.139, 6.504, 18.799], [9.087, 1.257, 18.683], [2.543, 9.711, 19.22], [7.892, 1.82, 23.377], [4.467, 3.336, 19.679], [7.892, 7.065, 23.38], [6.107, 8.854, 17.616], [6.144, 5.92, 22.951], [2.707, 8.232, 15.555], [4.393, 1.818, 23.38], [0.895, 8.512, 21.862], [9.884, 4.752, 19.039], [5.991, 4.701, 19.242], [2.645, 2.144, 21.564], [9.645, 7.397, 21.57], [7.894, 8.511, 21.86], [9.643, 9.924, 21.38], [4.642, 7.364, 18.038], [6.144, 7.397, 21.568], [2.644, 9.925, 21.377], [9.644, 5.919, 22.952], [9.643, 0.677, 22.96], [2.644, 5.92, 22.951], [9.432, 9.17, 17.472], [8.035, 7.741, 17.763], [0.894, 1.82, 23.376], [7.911, 2.49, 17.706], [6.144, 0.673, 22.958], [6.378, 1.166, 18.157], [9.842, 10.0, 19.2], [1.152, 0.429, 18.68], [4.392, 1.32, 15.901], [4.143, 5.845, 19.248], [4.469, 8.633, 19.737], [7.828, 3.785, 19.578], [9.644, 2.145, 21.566], [4.398, 9.876, 23.333], [1.306, 5.39, 18.098], [4.396, 4.624, 23.322], [0.896, 8.656, 19.8], [8.159, 7.284, 15.868], [0.901, 3.49, 19.789], [2.148, 5.004, 16.125], [9.645, 4.672, 21.364], [6.143, 2.145, 21.565], [7.893, 3.259, 21.847], [2.645, 7.398, 21.569], [2.886, 3.38, 17.498], [4.516, 2.077, 17.631], [2.644, 0.675, 22.959], [6.429, 6.338, 18.18], [0.894, 7.064, 23.38], [1.334, 6.514, 12.038], [4.578, 8.696, 14.738], [2.818, 2.24, 13.75], [3.923, 6.403, 16.444], [9.629, 6.058, 13.44], [6.547, 1.574, 12.562], [0.487, 1.653, 16.642], [9.19, 3.43, 14.093], [8.155, 1.868, 15.906], [9.866, 7.298, 14.917], [6.265, 3.695, 13.975], [4.858, 10.218, 11.899], [6.584, -0.066, 15.226], [5.405, 4.851, 15.448], [10.097, 8.891, 13.689], [7.665, 7.106, 12.216], [3.685, 4.229, 15.033]]}, "run_times": ["melt and quench of 2 cells with the learned potential PET-MAD, 64 runs (161 atoms): 2,143 to 4,355 s each on 4 vCPUs (AMD EPYC, Intel Xeon).", "r²SCAN relaxation, 127 runs (161 atoms): 105 to 1,159 s each on 16 vCPUs (AMD EPYC, Intel Xeon).", "HSE06 single point, 4 runs (161 atoms): 403 to 1,160 s each on 16 vCPUs (AMD EPYC, Intel Xeon)."]}